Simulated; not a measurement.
{"formula": "Sn4AsTeSe2", "space_group": "P2/m", "property": "plasma frequency and Fermi velocity", "method": {"name": "r²SCAN+rVV10", "program": "The DFT code and BoltzTraP2 26.3.1", "known_error": "In our tests on 28 metals, its plasma frequencies missed the measured ones by 13% in the median and were mostly too high, most of all in the magnets Fe and FeSn, at 1.7 and 2.6 times the measured."}, "notes": ["BoltzTraP2 interpolated the bands from 2006 irreducible k-points. The sums over the Fermi surface are at 300 K, without spin–orbit coupling. The plasma frequency is Drude's, unscreened. All electrons are taken to have one mean free path λ, which isn't calculated. Correlations that make electrons heavier are left out."], "values": {"plasma_frequency_eV": 4.18, "rms_fermi_velocity_1e5_m_per_s": 7.6, "resistivity_times_mean_free_path_1e-16_ohm_m2": 22.7, "lowest_plasma_frequency_eV": 3.84, "highest_plasma_frequency_eV": 4.37, "resistivity_times_mean_free_path_along_best_axis_1e-16_ohm_m2": 20.4, "resistivity_times_mean_free_path_along_worst_axis_1e-16_ohm_m2": 27.1}, "structure": {"cell": {"a": 7.322, "b": 4.22, "c": 7.391, "beta": 109.38}, "sites": [["Sn", "2m", 0.2552, 0, 0.766], ["Sn", "2n", 0.2444, 0.5, 0.2348], ["As", "1a", 0, 0, 0], ["Te", "1f", 0, 0.5, 0.5], ["Se", "1e", 0.5, 0.5, 0], ["Se", "1g", 0.5, 0, 0.5]], "relaxed_in": "r²SCAN+rVV10", "starting_structure": "a calculated one from the Alexandria database"}, "ground_state": {"method": "r²SCAN+rVV10", "program": "dft", "energy_above_hull_meV_per_atom": 68, "magnetic_order": "none"}, "notes_on_the_results": {"notes": ["The plasma frequency is 4.37 eV along b, 4.32 along [101] and 3.84 along [10−1], with a root mean square of 4.18. On their own k-mesh, these sums have 0.31 states per eV and atom at the Fermi level.", "The resistivity times λ is 20.4 × 10⁻¹⁶ Ω m² along b, 21.6 at 2° from [101] and 27.1 along [10−1], with a harmonic mean of 22.7."]}, "run_times": {"this_property": ["r²SCAN+rVV10 single point with band energies, 7 runs (8 atoms, 224 k-points): from 9 s (bands at 100 k-points) to 45 s (bands at 2,006 k-points) on 16 vCPUs (AMD EPYC), summing to 2.3 min.", "BoltzTraP2, band interpolation and Boltzmann transport, 4 runs (8 atoms, 3 bands): from 6 s (100 irreducible k-points) to 26 s (2,006 irreducible k-points) on 4 vCPUs (AMD EPYC), summing to 50 s.", "Together these used 40 vCPU-minutes."]}}